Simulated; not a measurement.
{"formula": "RbSm3F10", "space_group": "Fm-3m", "property": "band gap", "method": {"name": "HSE06, without phonons or spin–orbit coupling", "program": "our DFT code"}, "notes": ["Real 4f levels can lie within the gap, and absorb light below it.", "The remaining notes are on the crystal's structure and ground state.", "Sm is calculated as trivalent, with its 4f electrons held in the core, so their moment and levels are left out. Its PAW file is pslibrary's, regenerated with an added f projector that was set by agreement with VASP.", "Sm's empty 4f level may really lie below the conduction band, and narrow the gap."], "structure": {"cell": {"a": 11.871}, "sites": [["Rb", "8c", 0.25, 0.25, 0.25], ["Sm", "24e", 0.2604, 0, 0], ["F", "32f", 0.3892, 0.3892, 0.3892], ["F", "48h", 0, 0.1659, 0.1659]], "relaxed_in": "r²SCAN", "starting_structure": "a measured one from the Crystallography Open Database"}, "values": {"band_gap_eV": 9.0, "gap_type": "direct", "valence_top_at": "Γ", "conduction_bottom_at": "Γ", "least_direct_gap_eV": 9.0}, "ground_state": {"method": "r²SCAN", "program": "our DFT code", "energy_above_hull_meV_per_atom": 0, "band_gap_eV": 7.5, "magnetic_order_without_4f_moments": "none"}, "notes_on_the_results": {"on_the_method": {"known_error": "In our tests on 19 halides to which it gave over 6 eV, HSE06 was 2 eV narrower than the measured gap on average."}}, "run_times": {"this_property": ["Our DFT code, HSE06 single point with band energies (28 atoms, 16 k-points, bands at 2 k-points): 67 s on 16 vCPUs (AMD EPYC)."]}}